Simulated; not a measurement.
{"formula": "SrGa2O4", "space_group": "P2_1/c", "property": "Seebeck coefficient against doping and temperature", "of": {"carriers": "electrons"}, "method": {"name": "Boltzmann equation at a constant relaxation time, on HSE06's bands without spin–orbit coupling, as our own script fitted them to its levels and r²SCAN's", "program": "The DFT code and BoltzTraP2 26.3.1", "known_error": "In our only tests with gaps over 1 eV in r²SCAN, on three oxides and TiCoSb, whose gaps reach 2.2 eV, it fell short of all 14 measured coefficients, typically by a third. Those tests were with spin–orbit coupling. Our checks add no k-points between the lines that a note describes, so a value can occasionally be off by several times what they show, above all where many bands cross near an edge, as in a supercell."}, "notes": ["Each mass is that of one parabolic band with as many electrons and the same conductivity or Seebeck coefficient.", "The values without an axis are for grains of all orientations side by side. In so low a symmetry the axes are the conductivity's principal ones, which are found anew at each doping and temperature.", "While one sign of carrier conducts, the coefficient depends on how the relaxation time changes with energy, and not on its length. The second set of values has scattering in proportion to the density of states, which in doped crystals missed measurements by more, nearly always falling short, and sometimes had the wrong sign.", "The highest power factor is sought among the dopings of 10¹⁷ to 10²¹ per cm³ that give the coefficient the carriers' own sign, and leave the Fermi level within 0.5 eV of the gap.", "Doping only moves the Fermi level in the static crystal's bands, which is crude at 10²¹ per cm³. Phonon drag and polarons are left out, and whether the crystal can be so doped or so heated isn't calculated.", "The remaining notes are on the crystal's structure and ground state.", "The gap in r²SCAN is typically 20 to 30% too narrow, by our tests."], "caution": "Some of these results are doubtful; see the notes after them.", "structure": {"cell": {"a": 8.387, "b": 8.99, "c": 10.687, "beta": 93.98}, "sites": [["Sr", "4e", 0.0041, 0.2119, 0.3692], ["Sr", "4e", 0.4639, 0.7374, 0.151], ["Ga", "4e", 0.1777, 0.0559, 0.1402], ["Ga", "4e", 0.2201, 0.5645, 0.3697], ["Ga", "4e", 0.2945, 0.1078, 0.6206], ["Ga", "4e", 0.3043, 0.5948, 0.8901], ["O", "4e", 0.0212, 0.0114, 0.8203], ["O", "4e", 0.1524, 0.2439, 0.076], ["O", "4e", 0.2173, 0.5647, 0.0419], ["O", "4e", 0.2261, 0.7495, 0.2926], ["O", "4e", 0.2594, 0.5859, 0.5395], ["O", "4e", 0.2829, 0.0792, 0.2983], ["O", "4e", 0.3516, 0.0585, 0.7859], ["O", "4e", 0.4903, 0.161, 0.5669]], "relaxed_in": "r²SCAN", "starting_structure": "a calculated one from the Materials Project"}, "values": {"net_doping_per_cm3": [1e+18, 1e+19, 1e+20, 1e+21], "seebeck_coefficient_microvolt_per_K": {"300 K": [-368, -181, -53, null], "600 K": [-458, -264, -100, null], "900 K": [-511, -315, -138, null]}, "seebeck_coefficient_with_scattering_by_density_of_states_microvolt_per_K": {"300 K": [-323, -142, -33, null], "600 K": [-410, -218, -66, null], "900 K": [-462, -267, -97, null]}, "seebeck_coefficient_by_axis_microvolt_per_K": {"best conducting": {"300 K": [null, null, -53, null], "600 K": [-458, -264, -100, null], "900 K": [-512, -316, -138, null]}, "second": {"300 K": [-368, -180, -53, null], "600 K": [-458, -264, -99, null], "900 K": [-511, -315, -138, null]}, "third": {"300 K": [null, -181, -53, null], "600 K": [-458, -264, -99, null], "900 K": [-512, -316, -139, null]}}, "conductivity_over_relaxation_time_1e18_per_ohm_m_s": {"300 K": [0.074, 0.73, 6.9, null], "600 K": [0.072, 0.71, 6.8, null], "900 K": [0.07, 0.7, 6.7, null]}, "conductivity_over_relaxation_time_by_axis_1e18_per_ohm_m_s": {"best conducting": {"300 K": [null, null, 7.2, null], "600 K": [0.075, 0.74, 7.1, null], "900 K": [0.073, 0.72, 7.0, null]}, "second": {"300 K": [0.076, 0.75, 7.1, null], "600 K": [0.074, 0.73, 7.0, null], "900 K": [0.072, 0.71, 6.9, null]}, "third": {"300 K": [null, 0.69, 6.5, null], "600 K": [0.067, 0.67, 6.4, null], "900 K": [0.065, 0.65, 6.3, null]}}, "fermi_level_above_the_conduction_band_bottom_eV": {"300 K": [-0.04, 0.03, 0.2, null], "600 K": [-0.14, -0.02, 0.19, null], "900 K": [-0.27, -0.08, 0.17, null]}, "conductivity_mass_in_electron_masses": {"300 K": [0.38, 0.38, 0.41, null], "600 K": [0.39, 0.39, 0.41, null], "900 K": [0.4, 0.41, 0.42, null]}, "seebeck_mass_in_electron_masses": {"300 K": [0.37, 0.38, 0.38, null], "600 K": [0.38, 0.38, 0.39, null], "900 K": [0.38, 0.38, 0.39, null]}, "highest_power_factor_over_relaxation_time_1e10_W_per_m_K2_s": {"300 K": 2.5, "600 K": 7.1, "900 K": 13}, "doping_at_that_power_factor_per_cm3": {"300 K": 2e+19, "600 K": 6e+19, "900 K": 1e+20}, "seebeck_coefficient_at_that_power_factor_microvolt_per_K": {"300 K": -132, "600 K": -134, "900 K": -133}, "gap_of_these_bands_eV": 4.93}, "ground_state": {"method": "r²SCAN", "program": "dft", "energy_above_hull_meV_per_atom": 0, "magnetic_order": "none"}, "notes_on_the_results": {"notes": ["The bands are r²SCAN's, corrected by a fit to HSE06's own levels at 34 k-points. Near the edges the fit misses a point that is left out of it by about 3 meV, on average.", "The bands have a gap of 4.93 eV, against a gap of 3.85 eV in r²SCAN.", "Within 0.3 eV of their bottom, the conduction bands have minima at Γ (one valley).", "These bands leave out spin–orbit coupling, which in so large a cell could need more than the 108 GiB of memory that we gave a run. It would change the coefficient wherever it splits or moves a band's edge. In the DFT code's r²SCAN, the bands have a gap of 3.85 eV with it, and a gap of 3.85 eV without.", "The sums count the calculated bands' states within 1.2 eV of the band edges, with BoltzTraP2's limit on the Fermi function's argument (fd._FD_XMAX) set to 60. For the second set, our script finds the mean squared velocity at each energy in bins of 0.005 meV, on up to eight randomly shifted k-meshes.", "BoltzTraP2 interpolated the bands from 320 k-points that symmetry leaves distinct, and misses further points near the edges by about 2 meV. The crystal's lattice planes lie up to 10.7 Å apart, so each k-point near a band edge was put on a line of 12 across the zone, at right angles to those planes. As a check, the sums were repeated with lines of half as many, and with a Fourier series that is smoother from one line to the next, each time with other random shifts. That changes the given tables of Seebeck coefficients and conductivities by 5% or less, with a coefficient's size taken as at least 86 μV/K and at most 500. Any that it changes by over 5%, or doesn't give, is null, as is an axis's coefficient wherever its conductivity is. So is any mass or power factor that rests on one, or itself changes by over 10%, or whose best doping isn't settled.", "A Seebeck coefficient is also null where the Fermi level would lie over 0.5 eV beyond the gap, which wasn't calculated."]}, "run_times": {"this_property": ["r²SCAN single point with band energies, 5 runs (56 atoms, 12 k-points): from 13 s (bands at 4 k-points) to 52 s (bands at 63 k-points) on 16 vCPUs (AMD EPYC), summing to 2.5 min.", "Gaussian-process model of a hybrid's correction to the bands, 3 runs: 1 to 2 s each on 4 vCPUs (AMD EPYC), summing to 4 s.", "HSE06 single point with band energies, 5 runs (56 atoms, 6 k-points, bands at 6 k-points, light settings): 31 to 34 s each on 32 vCPUs (AMD EPYC), summing to 2.7 min.", "r²SCAN single point with band energies, 4 runs (56 atoms, 12 k-points, bands at 55 k-points): 89 s to 2.2 min each on 16 vCPUs (Intel Xeon), summing to 7.6 min.", "BoltzTraP2, band interpolation and Boltzmann transport, 3 runs (56 atoms, 45 bands): from 31 s to 37 s (both of those: 320 irreducible k-points) on 4 vCPUs (AMD EPYC), summing to 1.7 min.", "BoltzTraP2, band interpolation and search for valleys (56 atoms, 45 bands, 106 irreducible k-points): 4 s on 4 vCPUs (AMD EPYC).", "Together these used 4.3 vCPU-hours."]}}